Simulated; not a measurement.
{"formula": "Ti2AgC", "space_group": "R-3m", "property": "magnetic moments under pressure", "method": {"name": "r²SCAN, from cells of slightly less and more volume with the shape and atoms relaxed, at 0 K", "program": "dft", "known_error": "In our tests of r²SCAN on three strongly magnetic metals, the net moment's fall with pressure was within 12% of the measured one in two of them, but three times too small in YFe₂, and in 29 crystals whose d ln m/d ln V was 1 or more, another meta-GGA found no magnetic order in half, and typically differed by a factor of two in the rest."}, "caution": "The crystal's structure or ground state is in some doubt; see the notes after the results.", "structure": {"cell": {"a": 3.042, "c": 21.157}, "sites": [["Ti", "6c", 0, 0, 0.2213], ["Ag", "3a", 0, 0, 0], ["C", "3b", 0, 0, 0.5]], "relaxed_in": "r²SCAN", "starting_structure": "a calculated one from the Alexandria database"}, "values": {"log_moment_slope_with_log_volume": 4.13, "hydrostatic_bulk_modulus_GPa": 131}, "ground_state": {"method": "r²SCAN", "program": "dft", "energy_above_hull_meV_per_atom": 53, "magnetic_order": "ferromagnetic", "kind_of_order_is_decided_in_this_method": false}, "notes_on_the_results": {"notes": ["With 2% less and more volume (steps of 0.02 in ln V), and the shape and atoms relaxed, in the same magnetic order, the pressure changes by +2.76 and −2.48 GPa, which is a bulk modulus of 131 GPa. Each 1% of volume changes a by 0.30% and c by 0.41%.", "The integral of the spin density's size, which is 0.16 μB per atom, changes by −8.86% when squeezed and by +7.68% when stretched, so d ln m/d ln V is 4.13. The net moment changes by −0.049 and +0.042 μB per formula unit.", "The remaining notes are on the crystal's structure and ground state.", "The magnetic order is undecided, since the lowest states are too close to rank with confidence. DFT often gives a metal weak moments that the real one lacks, so this one's may not be real."]}, "run_times": {"this_property": ["r²SCAN relaxation in a fixed cell, 5 runs (4 atoms, 4,624 k-points, spin-polarised): from 14 s (1 step) to 27 s (3 steps) on 16 vCPUs (AMD EPYC), summing to 1.7 min."]}}